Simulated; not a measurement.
{"formula": "CsTlAl2Cl8", "space_group": "R-3", "property": "spin–orbit splittings at the band edges", "method": {"name": "r²SCAN with spin–orbit coupling", "program": "dft", "known_error": "In our tests on 11 semiconductors with no atom heavier than tellurium, r²SCAN's split-off energies were typically 5% under the measured ones (in Carrier and Wei, arXiv:cond-mat/0403409), while its gaps are usually too narrow, and its spin splittings have had only one test against measurement (Sakano et al., arXiv:1205.3005)."}, "notes": ["The bands, and so the gap, were made self-consistent with spin–orbit coupling, with no atom moved.", "The crystal has an inversion, which with time reversal keeps every level twofold, so no band's spins are split.", "The ground state's gap with the coupling is from another run, whose band edges were sought in another way.", "Coordinates of k are in the reciprocal axes of the conventional cell.", "The remaining notes are on the crystal's structure and ground state.", "Without spin–orbit coupling, the gap in r²SCAN+rVV10 of a halide of Tl or Pb is typically about 10% too narrow.", "With spin–orbit coupling a gap in r²SCAN+rVV10 is usually too narrow, so it needn't be nearer the real one than the gap without."], "structure": {"cell": {"a": 6.704, "c": 27.842}, "sites": [["Cs", "3a", 0, 0, 0], ["Tl", "3b", 0, 0, 0.5], ["Al", "6c", 0, 0, 0.2561], ["Cl", "6c", 0, 0, 0.3331], ["Cl", "18f", 0.0046, 0.4031, 0.4365]], "relaxed_in": "r²SCAN+rVV10", "starting_structure": "a calculated one from the Alexandria database"}, "values": {"r²SCAN_gap_without_the_coupling_eV": 5.35, "r²SCAN_gap_with_the_coupling_eV": 4.91, "valence_top_at": "near k = (0.1, 0.1, 0.62)", "conduction_bottom_at": "zone-boundary point k = (0, 0, 1.5)", "valence_spin_splitting_meV": 0, "valence_spin_splitting_coefficient_α_eV_Å": 0, "conduction_spin_splitting_meV": 0, "conduction_spin_splitting_coefficient_α_eV_Å": 0}, "ground_state": {"method": "r²SCAN+rVV10", "program": "dft", "energy_above_hull_meV_per_atom": 10, "magnetic_order": "none"}, "notes_on_the_results": {"notes": ["Without the coupling, the conduction edge at the zone-boundary point k = (0, 0, 1.5) has three levels within 774 meV. With it, the second pair of levels there lies 988 meV higher than the first, and the third 1.51 eV higher. The closest fit to one threefold level has a split-off energy of 1.06 eV. That doesn't count as a value, since levels so far apart may be unrelated, and fit by chance.", "Without the coupling, the valence edge isn't a threefold level that lies clear of the other bands, so it gets no split-off energy."]}, "run_times": {"this_property": ["r²SCAN single point, 2 runs (12 atoms): 5 s (32 k-points) and 12 s (108 k-points) on 4 vCPUs (AMD EPYC).", "r²SCAN single point with band energies (12 atoms, 32 k-points, bands at 52 k-points): 8 s on 16 vCPUs (AMD EPYC).", "r²SCAN single point with band energies (12 atoms, 32 k-points, bands at 18 k-points): 9 s on 4 vCPUs (AMD EPYC).", "r²SCAN+SOC single point with band energies (12 atoms, 32 k-points, with a search for the band edges over many further k-points): 8 s on 16 vCPUs (AMD EPYC).", "Together these used 6.0 vCPU-minutes."]}}